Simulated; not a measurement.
{"formula": "Ni7Si2P5", "space_group": "Pbcn", "property": "electric field gradients and quadrupole couplings", "method": {"name": "r²SCAN", "program": "our DFT code", "known_error": "In our tests on 74 crystals, 83 quadrupole couplings of various elements lay typically 10% from the measured ones, and within 25% four times in five, though small ones can be far off."}, "notes": ["The gradients are for atoms at rest. Vzz is the tensor's principal value of largest size. A coupling is the size of eQVzz/h, for the isotope's tabulated quadrupole moment Q (Stone, IAEA, INDC(NDS)-0833, 2021). A site's number counts its element's sites in the structure's order.", "The gradient at Ni1, Ni2, Ni3 and Ni4 is less sure than the known error says. In our repeats of gradients over 0.3 × 10²¹ V/m² that passed our other checks, our DFT code's and VASP's sizes differed by over a quarter at 17 of 48 sites of Ni and 12 of 44 of Ir, against 4% of all others."], "caution": "Some of these results are doubtful; see the notes after them.", "values": {"sites": {"Ni1": {"Vzz_1e21_V_per_m2": -2.19, "asymmetry": 0.79, "Vzz_axis": "towards a neighbouring Ni", "isotope": "61Ni", "quadrupole_coupling_size_MHz": 8.57, "highest_NQR_line_MHz": 4.71}, "Ni2": {"Vzz_1e21_V_per_m2": -1.58, "asymmetry": 0.81, "Vzz_axis": "at 49° to its shortest bond (to P)", "isotope": "61Ni", "quadrupole_coupling_size_MHz": 6.19, "highest_NQR_line_MHz": 3.41}, "Ni3": {"Vzz_1e21_V_per_m2": 2.31, "asymmetry": 0.8, "Vzz_axis": "towards a neighbouring P", "isotope": "61Ni", "quadrupole_coupling_size_MHz": 9.04, "highest_NQR_line_MHz": 4.98}, "Ni4": {"Vzz_1e21_V_per_m2": -2.62, "asymmetry": 0.64, "Vzz_axis": "at 52° to its shortest bond (to P)", "isotope": "61Ni", "quadrupole_coupling_size_MHz": 10.3, "highest_NQR_line_MHz": 5.47}, "Si": {"Vzz_1e21_V_per_m2": -4.5, "asymmetry": 0.83}, "P1": {"Vzz_1e21_V_per_m2": 6.11, "asymmetry": 0.59}, "P2": {"Vzz_1e21_V_per_m2": 5.33, "asymmetry": 0.65}, "P3": {"Vzz_1e21_V_per_m2": -4.86, "asymmetry": 0.64}}}, "structure": {"cell": {"a": 23.915, "b": 5.891, "c": 4.865}, "sites": [["Ni", "4a", 0, 0, 0], ["Ni", "8d", 0.0727, 0.4634, 0.0002], ["Ni", "8d", 0.1395, 0.0447, 0.9959], ["Ni", "8d", 0.2076, 0.4749, 0.0003], ["Si", "8d", 0.2168, 0.1573, 0.7287], ["P", "4c", 0, 0.3315, 0.25], ["P", "8d", 0.072, 0.1756, 0.6982], ["P", "8d", 0.1422, 0.3188, 0.3053]], "relaxed_in": "r²SCAN", "starting_structure": "a calculated one from the Materials Project"}, "ground_state": {"method": "r²SCAN", "program": "our DFT code", "energy_above_hull_meV_per_atom": 51, "magnetic_order": "none"}, "notes_on_the_results": {"notes": ["At Ni1, a coarser mesh of k-points changes the gradient by 5%.", "By Löwdin's projections, Ni1's d orbitals hold 8.82 electrons, and dxy + dx²−y² − (dxz + dyz)/2 − dz² is 0.00, with z along the axis of Vzz; Ni3's d orbitals hold 8.84 electrons, and dxy + dx²−y² − (dxz + dyz)/2 − dz² is +0.07, with z along the axis of Vzz; Ni4's d orbitals hold 8.86 electrons, and dxy + dx²−y² − (dxz + dyz)/2 − dz² is +0.02, with z along the axis of Vzz. These counts move charge from anions to cations, so they compare only between sites with like neighbours, and to about 0.03 electron. A positive imbalance makes Vzz more positive, but uneven p orbitals, which aren't counted, often outweigh it.", "At Si, P1, P2 and P3, a coarser mesh of k-points may change the gradient by up to a quarter, or by 0.04 × 10²¹ V/m² where it is small.", "Where the asymmetry is near 1, Vzz's sign and axis say little."]}, "run_times": {"this_property": ["Our DFT code, r²SCAN single point with electric field gradients, 2 runs (56 atoms): 43 s (84 k-points) and 97 s (168 k-points) on 16 vCPUs (AMD EPYC).", "Our DFT code, r²SCAN single point (56 atoms, 160 k-points): 3.5 min on 16 vCPUs (Intel Xeon).", "Together these used 94 vCPU-minutes."]}}